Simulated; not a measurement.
{"fragment": "Ti(CH3)Cl3", "formula": "TiCH3Cl3", "covered_by": "Ti*, 26 in the cell, or 19.0 a nm²", "face": "γ-TiAl(110)", "about": "Part of a network of reactions for the thermal atomic layer deposition of TiAl on itself. The slab was cut from the crystal at rev-vdW-DF2's lattice (a = 2.808, c = 4.064 Å), and is 8.4 Å thick, with its lowest 57% of atoms held and Al outermost. Its indices are those of the usual four-atom cell, whose a is √2 times that one. In rev-vdW-DF2 it had the lowest surface energy, by only 1 to 3%, of 8 endings of 5 low-index faces that aren't polar, each in its smallest cell, at chemical potentials midway between those of the film's equilibria with its two neighbouring solids. In rev-vdW-DF2's tests of this slab with Cl, CO and an adatom, a finer k-mesh than the energies' moved an energy of adsorption by up to 0.02 eV (1.3%), a wider cell (where the site was the same) by 0.02 eV (1.4%), and more held layers by 0.09 eV (6.0%), where the percentages are of those energies' mean size. The film is taken to be this form of the crystal, though it may grow in another, or be amorphous. The clean slab has no moment in rev-vdW-DF2, but r²SCAN+rVV10 has a magnetic state that is 5 meV an atom lower, which isn't used.", "method": "Plane-wave PAW DFT in our DFT code. rev-vdW-DF2 made the structures and vibrations, from starts that learned potentials proposed, and r²SCAN+rVV10, optB88-vdW and RPBE are single points on those structures. optB88-vdW is close kin to rev-vdW-DF2, so their agreement shows little. RPBE has no dispersion, so it binds large fragments too weakly, to the slab and to each other. A star marks what is adsorbed. Energies are electronic, with no zero-point energy unless they say so. PET-MAD ran with D3 dispersion. The slab is Al48Ti36, with its lowest 48 atoms held, in a cell of 1.37 nm² by 27.5 Å, with a dipole correction. Its k-mesh is 2×2 shifted for structures and 3×3 for energies, which are extrapolated from a Gaussian smearing of 0.2 eV. Each energy had a search for lower electronic states. rev-vdW-DF2's also tested for a magnet, and the other methods have spin only where it found one. In a bond or a structure the slab's atoms are marked (s) and the layer's (l), and z is from the slab's highest atom under the layer alone. Atoms count as bonded within 1.22 times the sum of their covalent radii plus 0.1 Å, and hollows of different stacking aren't told apart. Wavenumbers are with the slab held still, so by the reduced mass the stretch of a bond to one of its atoms is too low, by up to about half where that atom is much the lighter. The layer is held still too, so the stretch of a heavy atom's bond to one of its light atoms can be several times too low. The layer serves as the surface. Its atoms stay near their places in the lowest arrangement found in which all touch the slab, and none of the slab's moves by over about 1.8 Å. Each energy is taken against that layer alone. Whatever the equation names is added to the whole layer. Whether such a layer would form, or last at a process's temperature, isn't tested here.", "the_layer_alone_in_rev-vdW-DF2": {"copies_by_their_bonds": {"Ti to 4 Al and 1 Ti": 12, "Ti to 1 Al": 10, "Ti to 2 Al": 4}, "contacts_of_bonding_length_between_copies": {"Ti–Ti": 82}}, "known_errors": ["Against 9 binding energies of H, O and small molecules on Ru, Rh and Ir, derived from measurements, the mean absolute error was 0.33 eV (29% of the mean size) in rev-vdW-DF2, 0.49 (43%) in r²SCAN+rVV10, 0.33 (29%) in optB88-vdW and 0.29 (25%) in RPBE. In rev-vdW-DF2, all of them were too strong. RPBE's error is mostly that of NH₃ and two alkanes, which it binds too weakly or not at all. In rev-vdW-DF2, 7 differences between them of over 0.2 eV (0.61 on average) were 25% off, and 100% had the right sign. So rev-vdW-DF2 missed our pass mark (0.2 eV and 25%, with differences under 50% off and 85% right in sign). Trends between faces are barely tested. No measured case had a halogen, a precursor or a large ligand, or was on Mo or a compound.", "In all 26 whole reactions that were checked against tabulated enthalpies (of metal halides, carbonyls and RuO₄), all four methods put the way from the gaseous precursor to the film too far uphill, by a mean 1.6 to 1.9 eV a molecule (47% to 57% of the mean size). Their spread doesn't show this error, and how it's shared among the steps is unknown.", "That check is of clean faces. Among spectators only two values were checked, water's binding among O on Ru and CO's barrier to burning among O on Rh (with 0.44 of a layer, against the measured 0.5), and the mean absolute error was 0.18 eV (20% of the mean size) in rev-vdW-DF2, 0.33 (37%) in r²SCAN+rVV10, 0.18 (21%) in optB88-vdW and 0.27 (30%) in RPBE. These are too few for a pass.", "A lower arrangement may exist. A fragment that is no step's reactant has seldom had such a start.", "Of 161 random states and tops on covered faces, a search twice as long from another seed found one lower by over 0.1 eV for 29 (18%), by 1.12 eV at most, and only a higher one for 25. It found one for 1 of the 2 that had none.", "In 14 random cases with no spin in the narrower cells, VASP's r²SCAN+rVV10 gave the saddles' heights over their two ends within 0.008 eV of this program's on average (1.0% of their mean size), and 0.04 eV at worst."], "search": "The learned potential PET-MAD relaxed 112 starts, and then 96 changes to the lowest. The starts brought the free molecule down onto the layer, and as that could bond its centre to the surface, 72 more were docked. Another learned potential relaxed the lowest again, with more starts. DFT relaxed 4 of the proposed structures.", "reaction": "Ti(CH3)Cl3(g) → Ti(CH3)Cl3*", "its_energy_eV": {"covered": {"r²SCAN+rVV10": -7.54, "optB88-vdW": -6.9, "RPBE": -5.18, "signs": "agree"}, "clean": {"rev-vdW-DF2": -2.36, "r²SCAN+rVV10": -2.51, "optB88-vdW": -2.39, "RPBE": -1.13}}, "rise_from_the_clean_face_eV": {"r²SCAN+rVV10": -5.04, "optB88-vdW": -4.52, "RPBE": -4.05, "signs": "agree"}, "in_rev-vdW-DF2": {"bonded": "Ti to 6 Ti; C to 2 Ti; H to 1 Ti; Cl to 3 Ti (×2); Cl to 2 Ti", "bonded_on_the_clean_face": "Ti to 4 Al and 1 Ti; C to 1 Al; Cl to 1 Al (×3)", "bonds_to_the_slab_Å": {"Ti1–Ti(l)": [2.62, 2.65, 2.75, 2.81, 3.12, 3.37], "C2–Ti(l)": [2.32, 2.34], "H4–Ti(l)": [2.12], "Cl6–Ti(l)": [2.49, 2.72, 2.73], "Cl7–Ti(l)": [2.52, 2.64, 2.77], "Cl8–Ti(l)": [2.43, 2.58]}, "own_bonds_Å": {"Ti1–C2": 2.43, "C2–H3": 1.11, "C2–H4": 1.13, "C2–H5": 1.12, "Ti1–Cl6": 2.65, "Ti1–Cl7": 2.71, "Ti1–Cl8": 2.75}, "bader_charge_e": "not given, as its basins were doubtful", "work_function_eV": {"the_layer_alone": 3.67, "with_it": 3.79}, "wavenumbers_cm-1": "82 90 96 112 129 159 165 169 181 202 211 233 238 290 331 379 516 694 1271 1322 1368 2617 2724 2857", "structure_Å": "Ti1 0.00 0.00 3.13; C2 1.60 -1.53 4.13; H3 2.47 -1.21 4.73; H4 1.56 -2.65 4.26; H5 0.73 -1.22 4.77; Cl6 1.76 1.59 4.31; Cl7 -1.80 1.64 4.32; Cl8 -1.93 -1.61 4.23; Ti(l) 2.52 -0.23 2.42; Ti(l) -2.50 -0.06 2.25; Ti(l) -0.04 1.41 0.77; Ti(l) -0.06 3.11 3.00; Ti(l) 1.70 -2.74 2.15; Ti(l) -0.10 -1.36 0.67; Ti(l) 2.30 2.67 2.13; Ti(l) -2.44 2.76 2.15; Ti(l) -2.01 -2.75 2.09"}, "doubts": ["Some of these results are doubtful; see the notes after them."], "notes_on_the_results": {"doubts": ["Ti(CH3)Cl3* moves distant atoms of the slab or the layer by up to 0.76 Å, so its energy may include a change of the face itself.", "In rev-vdW-DF2 3 of 4 starts of Ti(CH3)Cl3* didn't stay as they were. The lowest of those became Ti(CH3)Cl2* + Cl*, 0.16 eV below the given state, which may be short-lived.", "On PET-MAD 101 of 112 starts of Ti(CH3)Cl3* broke up, so it may split as it lands. Its state is only the lowest that stayed whole."]}, "run_times": ["a search for a fragment's layers with the learned potential PET-MAD (112 atoms): 2,841 s on 16 vCPUs (AMD EPYC).", "anneals by molecular dynamics, and relaxations with a learned potential, and not DFT (110 atoms): 113 s on one shared H100.", "relaxations with a learned potential, and not DFT, 2 runs (110 to 118 atoms): 1 to 22 s each on one shared H100.", "rev-vdW-DF2 relaxation of a slab in our DFT code, 6 runs (110 to 118 atoms): 162 to 1,324 s each on 16 vCPUs (AMD EPYC, Intel Xeon).", "rev-vdW-DF2 single point on a slab in our DFT code, with a search for lower electronic states, 4 runs (110 to 118 atoms): 116 to 600 s each on 16 vCPUs (AMD EPYC, Intel Xeon).", "a search for a fragment's poses with the learned potential PET-MAD (118 atoms): 2,079 s on 16 vCPUs (AMD EPYC).", "r²SCAN+rVV10 single point on a slab in our DFT code, with a search for lower electronic states, 2 runs (110 to 118 atoms): 204 to 227 s each on 16 vCPUs (AMD EPYC).", "optB88-vdW single point on a slab in our DFT code, with a search for lower electronic states, 2 runs (110 to 118 atoms): 69 to 85 s each on 16 vCPUs (AMD EPYC).", "RPBE single point on a slab in our DFT code, with a search for lower electronic states, 2 runs (110 to 118 atoms): 75 to 115 s each on 16 vCPUs (AMD EPYC, Intel Xeon).", "rev-vdW-DF2 force constants of an adsorbate by finite differences in our DFT code, 2 runs (118 atoms): 550 to 744 s each on 16 vCPUs (AMD EPYC, Intel Xeon)."]}